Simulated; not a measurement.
{"material": "amorphous SiO₂/largely crystalline HfO₂ with an oxide layer of 50% La and 50% Pm", "family": "dipole layers between amorphous silica and largely crystalline hafnia", "design": {"dopant": "La", "codopant": "Pm", "share": 50}, "added_cations_1e14_per_cm2": {"La": 3.63, "Pm": 3.63}, "method": "Learned potentials made this structure. NEP89 quenched the two films, and PET-MAD relaxed them, and then, with every mass set to 25 u, melted the middle of the stack at 5000 K, held it at 3200 K for 4.5 ps, cooled it to 1400 K in 9 ps and then to 100 K, and relaxed it. r²SCAN in our DFT code at 500 eV (PAW, Γ point, dipole correction) then relaxed it for up to 12 steps, towards 0.12 eV/Å. Atoms tagged 0 stayed where the potentials put them, and those tagged 2 moved as one body. The undoped stacks' and crystalline oxides' values were calculated beforehand in our DFT code, with the same PAW files. A threshold shift is the vacuum step of a blank, which is the same stack with a layer of HfO₂, less this stack's. The learned potential is poor for open 4f shells, so it melted La in place of Pm, and only the DFT relaxation tells the two apart. There Pm is trivalent, with its 4f electrons held in the core, so their levels are left out of the gap.", "check_against_measurements": "This method missed its check: for six elements, differences between mean shifts were 0.32 V off, where 0.25 was allowed and predicting no change gives 0.44. That supports a large change's direction, and not its size. The other quantities are unchecked. No measured shift was compared for Pm.", "limits": "There is no silicon channel, gate metal or fixed charge, and the layer was put at the interface by hand. The potentials have no explicit long-range electrostatics. PET-MAD's energies favour large dipoles more than r²SCAN's do, so it probably exaggerates differences between layers. The slab's free faces can set its gap. The melt's height is fixed by an assumed volume for each oxide, which the added thickness mostly repeats.", "note": "This is one small glass. Its step scatters from glass to glass by 0.6 to 1.2 V, depending on the layer, so only the mean of many is a prediction. A state's shares are as our DFT code divides it among the atoms, and another division would give other shares.", "caution": "Some of these results are doubtful; see the notes after them.", "zero_of_the_shifts": "The blank only adds HfO₂ to HfO₂, which should shift nothing, yet its vacuum step lies 0.26 ± 0.05 V from that of the stack with no layer, for an unknown cause. So the zero of these shifts is unsure by about that much, and those from the blank were mostly more negative than the measured ones.", "threshold_shift_of_all_cells_V": {"mean": -0.675, "standard_error": 0.064, "cells": 128, "mean_from_the_stack_with_no_layer": -0.411}, "r2SCAN": {"vacuum_step_hafnia_less_silica_eV": -0.438, "slab_gap_eV": 3.932, "highest_filled_state_shares": {"Si": 0.0, "O": 0.94, "Hf": 0.02, "La": 0.01, "Pm": 0.02}, "lowest_empty_state_shares": {"Si": 0.04, "O": 0.47, "Hf": 0.39, "La": 0.08, "Pm": 0.01}, "threshold_shift_V": -0.183, "largest_force_left_eV_per_angstrom": 0.204, "dopants": {"La": {"effective_coordination_number": 4.35, "oxygen_bond_angstrom": 2.365, "share_of_its_oxygens_on_Si": 0.5, "share_of_its_oxygens_on_Hf": 0.44}, "Pm": {"effective_coordination_number": 5.63, "oxygen_bond_angstrom": 2.379, "share_of_its_oxygens_on_Si": 0.47, "share_of_its_oxygens_on_Hf": 0.47}}, "Si_O_Si_bridges": 40, "oxygens_on_one_Si": 16, "O_O_bonds": 0}, "structure_from_the_learned_potentials": {"cell_angstrom": [10.5, 10.5, 30.0], "elements": "Si O O Si Si O O O O Si O O O Si O Si O Si O O O O Si O Si Si Si Si O O Si O O O Si Si Si Si O O O O Si O O O Si O O O O O O O O Si O O O O O O O O O Si O Si O Si O Si O O O Hf O O Hf O Hf Hf Hf O O Hf Hf O Hf O O O Hf O Hf O O O O O Hf Hf O O Hf O Hf O O O O O O Hf Hf O O Hf O O O O O Hf O Hf O O O Hf O Hf O O O Hf Hf O O Hf O O O O O O O La O Pm O La Pm O Pm O O O Pm La O O La O", "tags": "01111010111010101101110001110011001101001000010100111111110111100010000121221121212121122221121111212221221111211112212212112222221221121211212111111111111111111111", "positions_angstrom": [[6.169, 8.598, 8.758], [0.821, 10.398, 11.817], [9.89, 3.132, 10.062], [9.869, 10.054, 11.233], [7.662, 2.008, 17.672], [3.147, 6.063, 6.999], [6.359, 5.585, 11.065], [7.966, 6.501, 6.255], [5.449, 7.931, 10.074], [7.769, 6.034, 11.786], [0.028, 1.12, 15.981], [3.481, 0.656, 8.418], [9.252, 2.373, 17.911], [1.668, 5.991, 7.689], [4.737, 7.261, 12.392], [1.436, 3.488, 6.39], [5.412, 4.433, 16.972], [3.249, 7.872, 12.828], [7.749, 8.847, 8.949], [1.994, 0.025, 14.234], [5.014, 1.106, 10.452], [3.788, 5.697, 10.508], [9.06, 3.06, 6.735], [9.16, 4.525, 7.38], [2.323, 1.757, 8.606], [10.256, 4.018, 11.386], [5.599, 2.804, 13.343], [2.185, 6.037, 10.657], [2.502, 4.258, 5.376], [5.231, 5.897, 5.599], [8.867, 7.913, 9.638], [9.006, 5.061, 11.537], [0.892, 1.212, 9.128], [1.892, 6.64, 9.168], [5.081, 6.56, 10.937], [2.192, 0.083, 12.652], [6.396, 6.218, 6.742], [4.253, 3.75, 16.034], [6.425, 4.864, 7.68], [9.197, 1.808, 7.769], [7.122, 3.351, 13.33], [5.918, 7.503, 7.598], [6.14, 3.351, 7.103], [2.119, 2.193, 7.054], [5.834, 2.175, 8.172], [3.018, 2.71, 9.79], [3.899, 4.96, 6.026], [2.125, 7.051, 11.94], [10.445, 3.09, 5.795], [4.702, 3.563, 6.354], [5.49, 1.213, 13.649], [3.283, 9.402, 12.254], [1.141, 4.862, 11.025], [10.438, 3.301, 12.811], [8.125, 7.417, 10.987], [3.894, 2.148, 11.087], [4.748, 3.193, 11.967], [9.163, 0.67, 10.255], [7.493, 2.953, 6.22], [2.855, 1.447, 12.09], [7.457, 6.62, 13.242], [10.096, 8.775, 10.213], [3.082, 7.84, 14.395], [9.209, 6.753, 8.586], [0.376, 6.528, 6.768], [5.028, 0.92, 8.837], [8.866, 9.883, 12.482], [9.854, 1.72, 9.251], [5.696, 10.062, 8.337], [9.309, 6.097, 7.138], [1.32, 4.409, 7.749], [0.277, 2.041, 17.276], [7.388, 10.027, 22.806], [3.067, 4.855, 15.928], [2.134, 2.292, 24.571], [5.638, 3.663, 23.096], [6.99, 3.09, 18.731], [2.283, 9.449, 16.974], [3.89, 6.247, 24.199], [2.181, 8.73, 20.87], [2.138, 3.662, 23.098], [5.48, 9.915, 19.261], [9.137, 8.914, 23.099], [3.871, 8.566, 18.928], [5.641, 5.102, 24.622], [7.434, 2.074, 20.53], [0.498, 7.334, 20.435], [7.387, 7.502, 22.614], [0.39, 6.248, 24.199], [0.385, 7.5, 22.614], [9.138, 7.543, 24.572], [5.544, 8.672, 20.939], [2.168, 9.81, 18.909], [5.64, 10.352, 24.622], [2.21, 4.753, 19.397], [0.922, 3.466, 16.894], [9.143, 4.248, 15.437], [7.368, 0.71, 18.693], [2.135, 7.542, 24.574], [5.759, 0.909, 20.679], [2.137, 8.912, 23.1], [7.39, 6.248, 24.198], [3.883, 7.5, 22.615], [8.981, 9.533, 17.16], [0.388, 0.999, 24.196], [0.388, 10.026, 22.808], [0.177, 2.386, 20.449], [9.044, 8.653, 20.927], [5.514, 9.835, 17.246], [9.001, 3.37, 21.022], [0.384, 2.25, 22.612], [0.812, 6.776, 15.85], [9.32, 6.268, 20.191], [7.122, 8.517, 16.624], [7.471, 7.1, 20.41], [9.138, 10.352, 24.622], [3.882, 2.25, 22.613], [5.626, 4.734, 19.054], [0.39, 4.778, 22.809], [2.139, 10.351, 24.623], [3.646, 0.6, 19.382], [5.635, 2.293, 24.568], [9.211, 0.904, 20.423], [3.942, 7.268, 20.524], [2.141, 5.1, 24.624], [3.888, 0.999, 24.197], [9.135, 2.293, 24.568], [3.888, 4.777, 22.809], [5.636, 7.543, 24.57], [9.138, 3.664, 23.096], [0.326, 8.936, 19.064], [7.389, 1.0, 24.195], [3.887, 10.026, 22.809], [2.156, 3.09, 20.947], [3.898, 5.97, 18.841], [5.638, 8.914, 23.098], [4.075, 2.187, 20.536], [7.384, 2.252, 22.612], [5.724, 3.454, 20.917], [8.974, 9.786, 19.166], [9.139, 5.102, 24.622], [7.243, 8.597, 18.968], [7.389, 4.779, 22.806], [5.651, 6.117, 20.682], [7.24, 1.959, 16.166], [7.27, 5.838, 18.753], [3.855, 3.482, 19.068], [4.239, 0.259, 15.476], [2.215, 6.038, 20.932], [8.828, 2.171, 14.38], [1.135, 6.39, 18.669], [0.925, 4.773, 14.887], [6.998, 5.375, 15.222], [3.838, 2.234, 16.337], [0.344, 9.122, 15.718], [5.651, 7.218, 16.095], [0.37, 3.98, 19.352], [8.351, 6.938, 16.373], [9.559, 5.418, 17.811], [6.77, 9.077, 12.81], [0.932, 1.235, 18.643], [7.051, 9.431, 14.864], [3.39, 7.102, 16.672], [4.935, 3.772, 14.514]]}, "structure_after_r2SCAN": {"cell_angstrom": [10.5, 10.5, 30.0], "elements": "Si O O Si Si O O O O Si O O O Si O Si O Si O O O O Si O Si Si Si Si O O Si O O O Si Si Si Si O O O O Si O O O Si O O O O O O O O Si O O O O O O O O O Si O Si O Si O Si O O O Hf O O Hf O Hf Hf Hf O O Hf Hf O Hf O O O Hf O Hf O O O O O Hf Hf O O Hf O Hf O O O O O O Hf Hf O O Hf O O O O O Hf O Hf O O O Hf O Hf O O O Hf Hf O O Hf O O O O O O O La O Pm O La Pm O Pm O O O Pm La O O La O", "tags": "01111010111010101101110001110011001101001000010100111111110111100010000121221121212121122221121111212221221111211112212212112222221221121211212111111111111111111111", "positions_angstrom": [[6.169, 8.598, 8.758], [0.85, 10.527, 11.57], [9.912, 3.129, 10.052], [9.864, 10.087, 11.197], [7.449, 1.706, 17.383], [3.147, 6.063, 6.999], [6.386, 5.578, 10.98], [7.966, 6.501, 6.255], [5.442, 7.931, 10.046], [7.774, 6.011, 11.757], [-0.125, 1.051, 15.727], [3.481, 0.656, 8.418], [9.034, 2.137, 17.683], [1.668, 5.991, 7.689], [4.779, 7.284, 12.31], [1.436, 3.488, 6.39], [5.221, 4.163, 16.717], [3.326, 7.973, 12.716], [7.749, 8.847, 8.949], [1.835, -0.092, 14.03], [4.988, 1.07, 10.441], [3.8, 5.688, 10.469], [9.06, 3.06, 6.735], [9.16, 4.525, 7.38], [2.323, 1.757, 8.606], [10.266, 4.039, 11.359], [5.647, 2.733, 13.14], [2.208, 6.046, 10.661], [2.502, 4.258, 5.376], [5.231, 5.897, 5.599], [8.854, 7.904, 9.648], [9.047, 5.111, 11.416], [0.892, 1.212, 9.128], [1.892, 6.64, 9.168], [5.103, 6.539, 10.886], [2.16, 0.106, 12.492], [6.396, 6.218, 6.742], [4.078, 3.557, 15.726], [6.425, 4.864, 7.68], [9.197, 1.808, 7.769], [7.15, 3.319, 13.193], [5.918, 7.503, 7.598], [6.14, 3.351, 7.103], [2.119, 2.193, 7.054], [5.834, 2.175, 8.172], [3.013, 2.728, 9.757], [3.899, 4.96, 6.026], [2.182, 7.078, 11.935], [10.445, 3.09, 5.795], [4.702, 3.563, 6.354], [5.596, 1.118, 13.332], [3.273, 9.461, 12.032], [1.173, 4.864, 11.038], [10.368, 3.33, 12.799], [8.099, 7.441, 11.005], [3.892, 2.16, 11.039], [4.818, 3.221, 11.793], [9.108, 0.664, 10.213], [7.493, 2.953, 6.22], [2.876, 1.514, 12.108], [7.48, 6.462, 13.248], [10.074, 8.772, 10.225], [3.401, 8.167, 14.278], [9.209, 6.753, 8.586], [0.376, 6.528, 6.768], [5.028, 0.92, 8.837], [8.957, 9.972, 12.532], [9.854, 1.72, 9.251], [5.696, 10.062, 8.337], [9.309, 6.097, 7.138], [1.32, 4.409, 7.749], [0.092, 1.808, 17.119], [7.011, 9.575, 22.501], [2.877, 4.66, 15.639], [1.758, 1.839, 24.266], [5.262, 3.211, 22.791], [6.764, 2.798, 18.426], [1.967, 9.204, 16.754], [3.513, 5.794, 23.894], [1.824, 8.276, 20.599], [1.761, 3.209, 22.793], [5.123, 9.492, 18.977], [8.761, 8.461, 22.794], [3.506, 8.163, 18.654], [5.264, 4.649, 24.317], [7.079, 1.672, 20.217], [0.15, 6.845, 20.082], [7.01, 7.049, 22.309], [0.013, 5.796, 23.894], [0.008, 7.048, 22.309], [8.761, 7.09, 24.267], [5.236, 8.227, 20.613], [1.82, 9.427, 18.677], [5.263, 9.899, 24.316], [1.781, 4.284, 18.786], [0.886, 3.224, 17.008], [8.98, 3.982, 15.444], [7.107, 0.392, 18.332], [1.758, 7.089, 24.269], [5.428, 0.492, 20.338], [1.76, 8.46, 22.795], [7.013, 5.796, 23.893], [3.506, 7.048, 22.31], [8.796, 9.243, 16.83], [0.012, 0.546, 23.891], [0.011, 9.574, 22.503], [-0.179, 1.984, 20.209], [8.611, 8.29, 20.632], [5.185, 9.384, 16.961], [8.597, 2.948, 20.743], [0.008, 1.797, 22.307], [0.944, 6.924, 15.166], [8.904, 5.894, 19.999], [6.962, 8.151, 16.389], [7.043, 6.779, 20.15], [8.761, 9.899, 24.317], [3.505, 1.797, 22.308], [5.24, 4.357, 18.792], [0.013, 4.325, 22.504], [1.762, 9.898, 24.318], [3.313, 0.192, 19.101], [5.259, 1.841, 24.262], [8.869, 0.503, 20.13], [3.52, 6.798, 20.211], [1.764, 4.648, 24.318], [3.512, 0.547, 23.892], [8.759, 1.841, 24.263], [3.512, 4.324, 22.504], [5.259, 7.09, 24.265], [8.762, 3.211, 22.791], [-0.001, 8.528, 18.834], [7.012, 0.547, 23.89], [3.511, 9.573, 22.504], [1.817, 2.609, 20.617], [3.522, 5.576, 18.483], [5.261, 8.461, 22.793], [3.705, 1.795, 20.215], [7.007, 1.8, 22.306], [5.364, 3.027, 20.601], [8.68, 9.409, 18.87], [8.763, 4.649, 24.317], [6.936, 8.262, 18.621], [7.012, 4.326, 22.501], [5.226, 5.696, 20.426], [7.109, 1.682, 15.852], [6.864, 5.514, 18.546], [3.525, 3.068, 18.718], [4.248, 0.044, 15.174], [1.804, 5.599, 20.445], [8.775, 2.083, 14.23], [0.584, 5.911, 18.202], [0.65, 4.792, 14.861], [6.872, 5.119, 15.029], [3.657, 2.033, 15.936], [0.238, 9.068, 15.385], [5.55, 6.844, 15.813], [-0.047, 3.68, 19.307], [8.171, 6.536, 16.319], [8.955, 4.834, 17.867], [6.726, 9.208, 12.608], [0.616, 0.868, 18.423], [6.728, 9.217, 14.673], [3.304, 6.995, 16.353], [4.892, 3.649, 14.281]]}, "notes_on_the_results": {"known_limit": "Where our DFT code holds a lanthanide's 4f shell in the core, it uses pslibrary's PAW files with an added f projector. That projector was set by agreement with VASP, so a repeat in VASP isn't wholly independent. "}, "run_times": ["melt and quench of 2 cells with the learned potential PET-MAD, 64 runs (164 atoms): 2,078 to 4,706 s each on 4 vCPUs (AMD EPYC, Intel Xeon).", "r²SCAN relaxation in our DFT code, 128 runs (164 atoms): 149 to 1,070 s each on 16 vCPUs (AMD EPYC, Intel Xeon).", "HSE06 single point in our DFT code, 4 runs (164 atoms): 526 to 915 s each on 16 vCPUs (AMD EPYC, Intel Xeon)."]}